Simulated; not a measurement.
{"formula": "CsDyGeBr6", "space_group": "P312", "property": "band gap", "method": {"name": "HSE06, without phonons or spin–orbit coupling", "program": "our DFT code"}, "notes": ["HSE06's band edges were sought on its k-mesh, at points where the ground state's bands lie at or near their edges, and where its own levels pointed to a narrower gap. So a place that symmetry doesn't fix is usually taken from those bands, and is only rough.", "Real 4f levels can lie within the gap, and absorb light below it.", "Coordinates of k are in the reciprocal axes of the conventional cell.", "The remaining notes are on the crystal's structure and ground state.", "Dy is calculated as trivalent, with its 4f electrons held in the core, so their moment and levels are left out. Its PAW file is pslibrary's, regenerated with an added f projector that was set by agreement with VASP."], "values": {"band_gap_eV": 4.46, "gap_type": "indirect, but nearly direct", "valence_top_at": "H", "conduction_bottom_at": "near k = (0.67, −0.33, 0.25)", "least_direct_gap_eV": 4.47, "least_direct_gap_at": "near k = (0.67, −0.33, 0.28)"}, "structure": {"cell": {"a": 7.213, "c": 7.915}, "sites": [["Cs", "1a", 0, 0, 0], ["Dy", "1d", "1/3", "2/3", 0.5], ["Ge", "1f", "2/3", "1/3", 0.5], ["Br", "6l", 0.0008, 0.3716, 0.2962]], "relaxed_in": "r²SCAN+rVV10", "starting_structure": "a calculated one from the Alexandria database"}, "ground_state": {"method": "r²SCAN+rVV10", "program": "our DFT code", "energy_above_hull_meV_per_atom": 46, "band_gap_eV": 3.87, "magnetic_order_without_4f_moments": "none"}, "notes_on_the_results": {"notes": ["At their nearest, the two edges' k-points lie 0.20 Å⁻¹ apart."], "on_the_method": {"known_error": "In our tests on ten ionic halides to which it gave 4 to 6 eV, HSE06 was 1.1 to 2.6 eV narrower than the measured band gap."}}, "run_times": {"this_property": ["Our DFT code, HSE06 single point with band energies (9 atoms, 3×3×3 k-mesh, bands at 6 k-points): 85 s on 16 vCPUs (Intel Xeon)."]}}